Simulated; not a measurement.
{"formula": "La8SiP3Cl4", "space_group": "R-3m", "property": "orbital make-up of the electronic states", "method": {"name": "r²SCAN+rVV10, with Löwdin's projections of the states", "program": "our DFT code", "known_error": "In our tests on 61 crystals, our DFT code and VASP agreed within 0.05 eV on a centre and 1 point on a share nine times in ten, but another choice of orbitals often changes a share by 10 to 60% of itself, and typically moves a centre by 0.1 eV, or by 0.3 for an early metal's d and 0.7 for a metal's p."}, "notes": ["Our DFT code projects the states on free atoms' orbitals, made orthogonal by Löwdin's method, and our own script averages over energy, so counts and shares are approximate.", "A shell's centre is the mean energy of the middle 80% of its filled states, over all its element's atoms, and its marks are the means around their 10% and 90% points. Its count includes its share of the bonds, so a formally empty shell has one too.", "Energies are from the Fermi level, and states are counted down to −12 eV, or −17 for La 5d, Si 3p, P 3p and Cl 3p. A shell may have gaps between its marks, so its centre is a mean and needn't be a level. Weight in a distant band can pull a mark far out, and the centre too.", "Densities of states are of both spins, and are converged to about 5%, except beside narrow peaks and in dips. Those at the Fermi level are averaged over about 0.1 eV, so beside a steep edge they take in its tail.", "The rest of the states lies in shells that aren't named, such as most elements' outer s, or in no orbital, as between the atoms. Most metals' empty p shells aren't projected on, so their neighbours' counts and shares take in part of that weight.", "The d shell of La is wide enough to take in part of the neighbours' states, so its weight in the filled states and at the Fermi level can be too high.", "The f shell of La is empty in the free atom, so its count is mixed in from other states, and its weight in the filled states and at the Fermi level depends much on the projection."], "values": {"filled_shells": {"La 5d": {"electrons_per_atom": 2.1, "centre_eV": -2.6, "lower_mark_eV": -7.7, "upper_mark_eV": -0.3}, "La 4f": {"electrons_per_atom": 0.2, "centre_eV": -2.17, "lower_mark_eV": -6.7, "upper_mark_eV": -0.2}, "Si 3p": {"electrons_per_atom": 2.9, "centre_eV": -1.69, "lower_mark_eV": -2.0, "upper_mark_eV": -1.4}, "P 3p": {"electrons_per_atom": 3.6, "centre_eV": -2.94, "lower_mark_eV": -3.3, "upper_mark_eV": -2.6}, "Cl 3p": {"electrons_per_atom": 5.3, "centre_eV": -6.91, "lower_mark_eV": -7.2, "upper_mark_eV": -6.6}}, "states_at_the_fermi_level_per_eV_per_atom": 0.5, "mean_states_per_eV_per_atom_in_ranges_from_the_fermi_level": {"−1.5 to 0 eV": 0.29, "−0.3 to 0 eV": 0.44, "0 to 0.3 eV": 0.49, "0 to 1.5 eV": 0.84}, "shares_at_the_fermi_level_percent": {"La 5d": 76, "La 4f": 13, "Cl 3p": 2, "P 3p": 2, "Si 3p": 1, "the rest": 6}, "states_at_the_fermi_level_per_eV_per_atom_of_its_element": {"La 5d": 0.76, "La 4f": 0.13, "Si 3p": 0.1, "P 3p": 0.047, "Cl 3p": 0.045}}, "structure": {"cell": {"a": 8.492, "c": 20.785}, "sites": [["La", "6c", 0, 0, 0.2585], ["La", "18h", 0.1651, 0.8349, 0.5906], ["Si", "3a", 0, 0, 0], ["P", "9e", 0.5, 0, 0], ["Cl", "3b", 0, 0, 0.5], ["Cl", "9d", 0.5, 0, 0.5]], "relaxed_in": "r²SCAN+rVV10", "starting_structure": "a calculated one from the Alexandria database"}, "ground_state": {"method": "r²SCAN+rVV10", "program": "our DFT code", "energy_above_hull_meV_per_atom": 0, "magnetic_order": "none"}, "notes_on_the_results": {"notes": ["Within 1.5 eV of the Fermi level the density of states, per eV and atom and averaged over about 0.1 eV, is highest (2.27) at the upper end of that range. Within 1.5 eV of the Fermi level it is lowest (0.10) at −1.35 eV."]}, "run_times": {"this_property": ["Our DFT code, r²SCAN+rVV10 single point with density of states (16 atoms, 5×5×5 k-mesh, 10×10×10 k-mesh for the density of states): 86 s on 16 vCPUs (Intel Xeon)."]}}